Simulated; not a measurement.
{"formula": "Ti12NiZn3", "space_group": "P4/mmm", "property": "orbital make-up of the electronic states", "method": {"name": "r²SCAN, with Löwdin's projections of the states", "program": "our DFT code", "known_error": "In our tests on 61 crystals, our DFT code and VASP agreed within 0.05 eV on a centre and 1 point on a share nine times in ten, but another choice of orbitals often changes a share by 10 to 60% of itself, and typically moves a centre by 0.1 eV, or by 0.3 for an early metal's d and 0.7 for a metal's p."}, "notes": ["Our DFT code projects the states on free atoms' orbitals, made orthogonal by Löwdin's method, and our own script averages over energy, so counts and shares are approximate.", "A shell's centre is the mean energy of the middle 80% of its filled states, over all its element's atoms, and its marks are the means around their 10% and 90% points. Its count includes its share of the bonds, so a formally empty shell has one too.", "In our tests against measurement (in arXiv:1505.05245 and arXiv:2007.11150), r²SCAN put the d states of Zn and Cd 1.6 to 3.2 eV too high.", "Energies are from the Fermi level, and states are counted down to −12 eV, or −17 for Ti 3d and Zn 3d. A shell may have gaps between its marks, so its centre is a mean and needn't be a level. Weight in a distant band can pull a mark far out, and the centre too.", "Densities of states are of both spins, and are converged to about 5%, except beside narrow peaks and in dips. Those at the Fermi level are averaged over about 0.1 eV, so beside a steep edge they take in its tail.", "The rest of the states lies in shells that aren't named, such as most elements' outer s, or in no orbital, as between the atoms. Most metals' empty p shells aren't projected on, so their neighbours' counts and shares take in part of that weight.", "The remaining notes are on the crystal's structure and ground state.", "r²SCAN can give a metal moments that are too large, or that the real one lacks, and can choose the wrong order."], "caution": "The crystal's structure or ground state is in some doubt; see the notes after the results.", "structure": {"cell": {"a": 4.007, "c": 15.78}, "sites": [["Ti", "1a", 0, 0, 0], ["Ti", "1b", 0, 0, 0.5], ["Ti", "2g", 0, 0, 0.2463], ["Ti", "4i", 0, 0.5, 0.1191], ["Ti", "4i", 0, 0.5, 0.3737], ["Ni", "1c", 0.5, 0.5, 0], ["Zn", "1d", 0.5, 0.5, 0.5], ["Zn", "2h", 0.5, 0.5, 0.2468]], "relaxed_in": "r²SCAN", "starting_structure": "a calculated one from the Alexandria database"}, "values": {"filled_shells": {"Ti 3d": {"electrons_per_atom": 3.0, "centre_eV": -1.21, "lower_mark_eV": -3.1, "upper_mark_eV": -0.2}, "Ni 3d": {"electrons_per_atom": 8.7, "centre_eV": -2.1, "lower_mark_eV": -2.8, "upper_mark_eV": -0.9}, "Zn 3d": {"electrons_per_atom": 9.9, "centre_eV": -6.96, "lower_mark_eV": -7.0, "upper_mark_eV": -6.9}}, "states_at_the_fermi_level_per_eV_per_atom": 0.98, "mean_states_per_eV_per_atom_in_ranges_from_the_fermi_level": {"−1.5 to 0 eV": 1.3, "−0.3 to 0 eV": 1.3, "0 to 0.3 eV": 0.98, "0 to 1.5 eV": 1.07}, "shares_at_the_fermi_level_percent": {"Ti 3d": 84, "Ni 3d": 4, "the rest": 11}, "states_at_the_fermi_level_per_eV_per_atom_of_its_element": {"Ti 3d": 1.1, "Ni 3d": 0.62, "Zn 3d": 0.022}}, "ground_state": {"method": "r²SCAN", "program": "our DFT code", "energy_above_hull_meV_per_atom": 65, "magnetic_order": "ferrimagnetic", "kind_of_order_is_decided_in_this_method": false}, "notes_on_the_results": {"notes": ["Within 1.5 eV of the Fermi level the density of states, per eV and atom and averaged over about 0.1 eV, is highest (1.45) at −0.30 eV. It stays above half of that from −1.58 to +1.43 eV, which reaches beyond those 1.5 eV. Within 1.5 eV of the Fermi level it is lowest (0.63) at the upper end of that range.", "The remaining notes are on the crystal's structure and ground state.", "The magnetic order is undecided, since the lowest states are too close to rank with confidence."]}, "run_times": {"this_property": ["Our DFT code, r²SCAN single point with density of states (16 atoms, 243 k-points, 1,280-point k-mesh for the density of states, spin-polarised): 4.6 min on 16 vCPUs (Intel Xeon)."]}}